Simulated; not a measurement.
{"material": "amorphous SiO₂/largely crystalline HfO₂ with an oxide layer of 75% Pa and 25% Nb", "family": "dipole layers between amorphous silica and largely crystalline hafnia", "design": {"dopant": "Nb", "codopant": "Pa", "share": 75}, "added_cations_1e14_per_cm2": {"Nb": 1.81, "Pa": 5.44}, "method": "Learned potentials made this structure. NEP89 quenched the two films, and PET-MAD relaxed them, and then, with every mass set to 25 u, melted the middle of the stack at 5000 K, held it at 3200 K for 4.5 ps, cooled it to 1400 K in 9 ps and then to 100 K, and relaxed it. r²SCAN at 500 eV (PAW, Γ point, dipole correction) then relaxed it for up to 12 steps, towards 0.12 eV/Å. Atoms tagged 0 stayed where the potentials put them, and those tagged 2 moved as one body. The undoped stacks' and crystalline oxides' values were calculated beforehand in the DFT code, with the same PAW files. A threshold shift is the vacuum step of a blank, which is the same stack with a layer of HfO₂, less this stack's.", "check_against_measurements": "This method missed its check: for six elements, differences between mean shifts were 0.32 V off, where 0.25 was allowed and predicting no change gives 0.44. That supports a large change's direction, and not its size. The other quantities are unchecked. No measured shift was compared for Nb. No measured shift was compared for Pa.", "limits": "There is no silicon channel, gate metal or fixed charge, and the layer was put at the interface by hand. The potentials have no explicit long-range electrostatics. PET-MAD's energies favour large dipoles more than r²SCAN's do, so it probably exaggerates differences between layers. The slab's free faces can set its gap. The melt's height is fixed by an assumed volume for each oxide, which the added thickness mostly repeats.", "note": "This is one small glass. Its step scatters from glass to glass by 0.6 to 1.2 V, depending on the layer, so only the mean of many is a prediction. A state's shares are as the DFT code divides it among the atoms, and another division would give other shares.", "zero_of_the_shifts": "The blank only adds HfO₂ to HfO₂, which should shift nothing, yet its vacuum step lies 0.26 ± 0.05 V from that of the stack with no layer, for an unknown cause. So the zero of these shifts is unsure by about that much, and those from the blank were mostly more negative than the measured ones. This layer's mean shift is negative from the blank and positive from the stack with no layer, so the calculation doesn't show which way it moves a threshold.", "threshold_shift_of_all_cells_V": {"mean": -0.155, "standard_error": 0.06, "cells": 128, "mean_from_the_stack_with_no_layer": 0.11}, "r2SCAN": {"vacuum_step_hafnia_less_silica_eV": -1.353, "slab_gap_eV": 2.96, "highest_filled_state_shares": {"O": 0.94, "Si": 0.01, "Hf": 0.03, "Pa": 0.02, "Nb": 0.0}, "lowest_empty_state_shares": {"O": 0.11, "Si": 0.0, "Hf": 0.0, "Pa": 0.89, "Nb": 0.0}, "threshold_shift_V": 0.346, "largest_force_left_eV_per_angstrom": 0.103, "dopants": {"Nb": {"effective_coordination_number": 5.3, "oxygen_bond_angstrom": 1.948, "share_of_its_oxygens_on_Si": 0.36, "share_of_its_oxygens_on_Hf": 0.55}, "Pa": {"effective_coordination_number": 5.16, "oxygen_bond_angstrom": 2.158, "share_of_its_oxygens_on_Si": 0.52, "share_of_its_oxygens_on_Hf": 0.41}}, "Si_O_Si_bridges": 36, "oxygens_on_one_Si": 25, "O_O_bonds": 0}, "structure_from_the_learned_potentials": {"cell_angstrom": [10.5, 10.5, 30.0], "elements": "O Si O Si O O O O O O Si O Si O O O O Si O Si O O O Si O O Si O O O O Si Si Si O O Si O Si O O O O O O O Si Si Si O Si O Si Si O Si O O O O Si O Si Si O O O O O O Si O O Hf O O Hf Hf Hf Hf O Hf O O Hf O Hf Hf Hf Hf O Hf O O O Hf O O Hf Hf O O O O O O O O O O O Hf Hf O O O O O Hf O Hf Hf O Hf Hf O O O Hf O O O O O O O Hf O O O O O O O O O Pa O O O O Pa O Pa Nb O O O O O O O Pa O O O O Pa O Nb O Pa", "tags": "0111001110100100101001000110011000001110001100011101000001111011111110112112122221121222211112211221122221221212112122212112111222211211111212111111111111111111111111111111", "positions_angstrom": [[3.092, 1.121, 7.721], [2.528, 9.395, 10.969], [5.151, 5.819, 10.105], [7.654, 8.928, 11.258], [2.183, 6.984, 5.93], [3.866, 6.94, 7.971], [1.506, 2.413, 9.389], [2.48, 8.001, 10.197], [5.032, 0.633, 13.36], [9.058, 6.115, 8.639], [4.992, 9.619, 12.791], [5.565, 9.463, 7.563], [1.804, 0.98, 8.687], [0.337, 6.698, 10.878], [3.583, 2.873, 5.907], [0.832, 9.074, 6.568], [9.936, 4.157, 10.24], [8.568, 6.41, 7.129], [2.004, 10.433, 9.864], [7.041, 9.083, 8.124], [3.903, 4.361, 8.204], [10.333, 7.642, 16.428], [1.005, 6.893, 8.242], [4.42, 4.039, 6.69], [9.868, 6.897, 6.239], [6.79, 6.89, 15.424], [9.355, 0.606, 12.613], [9.535, 0.22, 5.56], [8.294, 2.97, 8.19], [0.518, 7.598, 13.826], [6.429, 9.112, 12.286], [8.001, 0.454, 6.093], [0.483, 0.132, 6.295], [3.167, 1.306, 6.116], [6.786, 10.088, 5.355], [8.024, 4.979, 6.506], [6.13, 4.934, 11.069], [0.555, 4.615, 12.806], [8.576, 10.119, 17.479], [7.524, 7.674, 7.371], [7.779, 2.079, 5.914], [0.487, 0.898, 7.742], [7.115, 8.945, 9.721], [9.502, 6.792, 18.527], [7.997, 10.326, 7.622], [5.934, 3.531, 6.897], [3.774, 6.914, 6.326], [8.732, 4.441, 9.207], [7.92, 2.961, 13.831], [4.024, 9.648, 11.483], [7.532, 3.424, 6.838], [8.126, 1.446, 13.278], [3.947, 5.738, 9.077], [5.308, 9.598, 5.966], [4.627, 8.132, 5.614], [0.841, 7.464, 6.718], [4.285, 0.281, 5.548], [5.632, 3.48, 11.511], [8.725, 10.116, 11.497], [1.548, 9.413, 12.244], [0.919, 9.205, 13.703], [4.343, 5.45, 5.862], [1.49, 6.802, 9.782], [0.194, 6.677, 15.158], [6.39, 5.864, 12.378], [6.386, 3.342, 14.272], [8.263, 2.837, 19.067], [2.519, 5.533, 9.906], [10.136, 10.203, 13.766], [1.712, 0.873, 5.484], [1.227, 4.928, 19.718], [1.563, 4.754, 18.132], [3.649, 3.093, 22.638], [6.058, 8.742, 18.449], [3.191, 2.396, 11.407], [8.85, 8.339, 24.593], [0.684, 8.105, 18.423], [10.146, 3.088, 24.221], [2.235, 8.341, 23.12], [4.898, 3.089, 24.222], [6.37, 10.089, 22.83], [6.373, 1.667, 19.491], [10.103, 9.904, 17.958], [8.899, 6.588, 22.635], [9.008, 10.026, 20.589], [8.849, 1.341, 24.592], [10.146, 6.588, 24.22], [10.148, 10.088, 24.222], [7.484, 1.338, 23.117], [2.996, 5.451, 16.925], [2.6, 8.461, 21.098], [5.984, 4.794, 18.228], [1.438, 1.324, 16.449], [8.898, 10.087, 22.635], [3.601, 8.341, 24.596], [8.375, 6.761, 16.768], [10.283, 5.186, 20.523], [3.6, 4.845, 24.597], [2.234, 4.842, 23.121], [3.471, 6.781, 20.451], [1.634, 6.65, 19.603], [0.791, 4.839, 24.643], [3.6, 1.342, 24.595], [8.85, 4.84, 24.593], [1.121, 6.59, 22.832], [4.159, 5.773, 18.73], [8.9, 3.089, 22.634], [6.043, 8.338, 24.641], [2.142, 9.865, 18.926], [6.372, 3.088, 22.832], [2.355, 7.617, 17.146], [4.898, 10.088, 24.222], [3.62, 2.863, 20.504], [7.676, 8.337, 20.959], [6.042, 1.338, 24.643], [6.874, 6.723, 18.542], [1.121, 3.089, 22.833], [1.121, 10.091, 22.833], [7.485, 4.838, 23.117], [7.68, 1.317, 21.044], [2.233, 1.34, 23.121], [8.716, 6.634, 20.407], [8.394, 4.057, 12.749], [7.484, 8.339, 23.118], [3.67, 10.125, 20.394], [10.172, 2.925, 17.382], [6.422, 2.683, 17.586], [3.649, 10.09, 22.637], [4.897, 6.588, 24.221], [6.37, 6.588, 22.83], [3.65, 6.592, 22.637], [7.839, 4.874, 20.948], [7.796, 8.773, 17.005], [0.792, 8.339, 24.645], [10.409, 1.63, 11.952], [2.396, 1.222, 20.991], [9.405, 3.198, 20.61], [5.426, 3.558, 19.786], [4.816, 8.228, 19.951], [0.792, 1.338, 24.645], [2.579, 4.792, 20.87], [6.042, 4.838, 24.643], [3.091, 2.269, 18.684], [10.144, 1.142, 20.224], [1.99, 9.429, 14.91], [1.223, 5.501, 15.531], [9.434, 5.81, 12.2], [4.488, 8.636, 13.978], [2.894, 3.632, 16.038], [8.328, 0.928, 16.628], [2.096, 2.48, 13.693], [1.244, 3.168, 11.288], [5.049, 4.961, 16.495], [1.062, 3.093, 15.386], [3.451, 8.414, 15.698], [8.94, 3.089, 15.115], [3.59, 6.632, 15.222], [7.83, 4.798, 17.088], [5.192, 0.019, 18.906], [10.195, 8.47, 20.267], [4.853, 8.794, 16.862], [7.488, 4.787, 10.178], [4.387, 2.635, 13.101], [9.219, 6.069, 14.854], [4.898, 1.342, 20.891], [0.862, 3.248, 19.926], [4.044, 4.7, 13.433], [1.216, 1.353, 18.569], [8.372, 7.527, 11.607], [8.317, 2.882, 17.014], [7.702, 10.274, 18.916], [5.579, 5.722, 14.396]]}, "structure_after_r2SCAN": {"cell_angstrom": [10.5, 10.5, 30.0], "elements": "O Si O Si O O O O O O Si O Si O O O O Si O Si O O O Si O O Si O O O O Si Si Si O O Si O Si O O O O O O O Si Si Si O Si O Si Si O Si O O O O Si O Si Si O O O O O O Si O O Hf O O Hf Hf Hf Hf O Hf O O Hf O Hf Hf Hf Hf O Hf O O O Hf O O Hf Hf O O O O O O O O O O O Hf Hf O O O O O Hf O Hf Hf O Hf Hf O O O Hf O O O O O O O Hf O O O O O O O O O Pa O O O O Pa O Pa Nb O O O O O O O Pa O O O O Pa O Nb O Pa", "tags": "0111001110100100101001000110011000001110001100011101000001111011111110112112122221121222211112211221122221221212112122212112111222211211111212111111111111111111111111111111", "positions_angstrom": [[3.092, 1.121, 7.721], [2.567, 9.428, 10.891], [5.115, 5.864, 10.137], [7.703, 9.19, 11.22], [2.183, 6.984, 5.93], [3.866, 6.94, 7.971], [1.492, 2.285, 9.566], [2.396, 7.914, 10.425], [4.836, 0.861, 13.159], [9.058, 6.115, 8.639], [4.987, 9.833, 12.648], [5.565, 9.463, 7.563], [1.804, 0.98, 8.687], [0.253, 6.564, 10.827], [3.583, 2.873, 5.907], [0.832, 9.074, 6.568], [9.939, 4.144, 10.165], [8.568, 6.41, 7.129], [2.053, 10.229, 9.619], [7.041, 9.083, 8.124], [3.903, 4.361, 8.204], [10.182, 8.148, 16.155], [1.005, 6.893, 8.242], [4.42, 4.039, 6.69], [9.868, 6.897, 6.239], [6.679, 7.332, 15.17], [9.29, 0.857, 12.531], [9.535, 0.22, 5.56], [8.294, 2.97, 8.19], [0.722, 7.986, 13.694], [6.495, 9.44, 12.251], [8.001, 0.454, 6.093], [0.483, 0.132, 6.295], [3.167, 1.306, 6.116], [6.786, 10.088, 5.355], [8.024, 4.979, 6.506], [6.19, 5.021, 11.034], [0.362, 4.764, 12.927], [8.362, 10.592, 17.188], [7.524, 7.674, 7.371], [7.779, 2.079, 5.914], [0.487, 0.898, 7.742], [7.128, 8.973, 9.72], [9.356, 7.259, 18.237], [7.997, 10.326, 7.622], [5.934, 3.531, 6.897], [3.774, 6.914, 6.326], [8.732, 4.435, 9.156], [7.806, 3.168, 13.66], [4.102, 9.671, 11.29], [7.532, 3.424, 6.838], [8.03, 1.615, 13.237], [3.947, 5.738, 9.077], [5.308, 9.598, 5.966], [4.627, 8.132, 5.614], [0.841, 7.464, 6.718], [4.285, 0.281, 5.548], [5.715, 3.58, 11.54], [8.717, 10.451, 11.316], [1.638, 9.854, 12.138], [0.977, 9.608, 13.576], [4.343, 5.45, 5.862], [1.449, 6.78, 9.794], [0.128, 7.149, 14.95], [6.594, 6.043, 12.25], [6.312, 3.576, 14.183], [7.98, 3.346, 18.806], [2.496, 5.519, 9.877], [10.075, 10.419, 13.643], [1.712, 0.873, 5.484], [1.0, 5.372, 19.434], [1.468, 5.096, 17.902], [3.371, 3.566, 22.33], [5.955, 9.181, 18.379], [3.275, 2.959, 11.285], [8.571, 8.812, 24.284], [0.512, 8.619, 18.182], [9.868, 3.561, 23.912], [1.957, 8.813, 22.811], [4.62, 3.561, 23.914], [6.092, 10.561, 22.522], [6.106, 2.128, 19.218], [9.901, 10.419, 17.663], [8.62, 7.06, 22.326], [8.778, 10.512, 20.297], [8.571, 1.814, 24.284], [9.868, 7.06, 23.912], [9.869, 10.56, 23.913], [7.205, 1.811, 22.808], [2.882, 5.868, 16.724], [2.311, 8.928, 20.781], [5.845, 5.243, 18.023], [1.209, 1.886, 16.151], [8.62, 10.56, 22.327], [3.322, 8.814, 24.288], [8.25, 7.233, 16.506], [10.017, 5.625, 20.169], [3.322, 5.318, 24.288], [1.956, 5.314, 22.812], [3.221, 7.251, 20.182], [1.392, 7.087, 19.29], [0.512, 5.311, 24.334], [3.322, 1.814, 24.287], [8.571, 5.313, 24.285], [0.843, 7.063, 22.523], [4.014, 6.228, 18.514], [8.622, 3.562, 22.326], [5.765, 8.81, 24.332], [1.882, 10.331, 18.631], [6.093, 3.561, 22.523], [2.228, 8.054, 16.928], [4.619, 10.56, 23.913], [3.342, 3.328, 20.2], [7.374, 8.844, 20.569], [5.764, 1.811, 24.335], [6.779, 7.139, 18.377], [0.842, 3.562, 22.525], [0.843, 10.563, 22.524], [7.206, 5.311, 22.809], [7.417, 1.776, 20.748], [1.955, 1.813, 22.813], [8.441, 7.095, 20.06], [8.296, 4.128, 12.473], [7.205, 8.812, 22.809], [3.416, 10.59, 20.106], [9.946, 3.337, 17.207], [6.207, 3.138, 17.311], [3.371, 10.562, 22.329], [4.619, 7.06, 23.912], [6.092, 7.061, 22.522], [3.371, 7.064, 22.328], [7.562, 5.354, 20.639], [7.63, 9.198, 16.799], [0.513, 8.812, 24.336], [10.361, 1.919, 11.988], [2.121, 1.674, 20.684], [9.171, 3.656, 20.325], [5.158, 3.999, 19.509], [4.578, 8.684, 19.746], [0.513, 1.811, 24.336], [2.322, 5.272, 20.599], [5.764, 5.31, 24.334], [2.891, 2.601, 18.399], [9.882, 1.633, 19.923], [2.051, 9.969, 14.756], [1.031, 5.931, 15.46], [9.236, 5.978, 12.172], [4.519, 8.808, 13.821], [2.753, 4.111, 15.694], [8.075, 1.384, 16.322], [2.065, 2.808, 13.446], [1.227, 3.382, 11.288], [4.935, 5.423, 16.286], [0.903, 3.626, 15.072], [3.386, 8.818, 15.558], [8.861, 3.495, 14.885], [3.434, 7.019, 15.037], [7.689, 5.261, 16.799], [4.999, 0.434, 18.688], [9.942, 8.945, 19.985], [4.781, 9.13, 16.725], [7.443, 4.833, 10.035], [4.33, 2.92, 13.044], [9.168, 6.557, 14.517], [4.622, 1.819, 20.618], [0.667, 3.686, 19.68], [4.092, 5.076, 13.231], [0.973, 1.838, 18.28], [8.52, 7.882, 11.706], [8.108, 3.332, 16.766], [7.506, 10.792, 18.622], [5.415, 6.225, 14.193]]}, "run_times": ["melt and quench of 2 cells with the learned potential PET-MAD, 64 runs (172 atoms): 2,257 to 5,533 s each on 4 vCPUs (AMD EPYC, Intel Xeon).", "r²SCAN relaxation, 128 runs (172 atoms): 308 to 2,374 s each on 16 vCPUs (AMD EPYC, Intel Xeon).", "HSE06 single point, 4 runs (172 atoms): 555 to 691 s each on 16 vCPUs (AMD EPYC)."]}